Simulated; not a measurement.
{"formula": "La2NbPt3Si4", "space_group": "P-4m2", "property": "Bader charges", "method": {"name": "r²SCAN, with Bader's analysis of the density", "program": "our DFT code", "known_error": "In our tests on over 100 crystals, our DFT code's and VASP's mean charges of an element differed by 0.01 e in the median, and by about 0.3 e at most, in perchlorates, where our DFT code's match a calculation with all the electrons."}, "notes": ["Sites are numbered by element in the order of the structure's list, and are given only where an element's atoms differ by 0.05 e or more.", "A Bader charge is not an oxidation state: in a salt it's usually smaller, and in an alloy it also counts how the atoms share the space.", "Our own script averages the atoms' charges, and gives any maximum of the density on a bond between two like atoms of a non-metal or metalloid to those atoms.", "Electrons between the atoms, as in an electride, count as an atom's unless the density has a maximum there.", "The values leave out spin–orbit coupling."], "caution": "The crystal's structure or ground state is in some doubt; see the notes after the results.", "structure": {"cell": {"a": 4.273, "c": 10.299}, "sites": [["La", "2g", 0, 0.5, 0.2623], ["Nb", "1a", 0, 0, 0], ["Pt", "1b", 0.5, 0.5, 0], ["Pt", "2g", 0, 0.5, 0.6152], ["Si", "1c", 0.5, 0.5, 0.5], ["Si", "1d", 0, 0, 0.5], ["Si", "2g", 0, 0.5, 0.8596]], "relaxed_in": "r²SCAN", "starting_structure": "a calculated one from the Alexandria database"}, "values": {"mean_charges_e": {"La": 1.6, "Nb": 0.94, "Pt": -1.77, "Si": 0.3}, "charges_of_unlike_sites_e": {"Pt1": -1.43, "Pt2": -1.95, "Si1": 0.87, "Si2": 0.86, "Si3": -0.27}, "mean_basin_volumes_Å3": {"La": 20.4, "Nb": 16.2, "Pt": 24.3, "Si": 14.5}}, "ground_state": {"method": "r²SCAN", "program": "our DFT code", "energy_above_hull_meV_per_atom": 47, "magnetic_order": "antiferromagnetic", "kind_of_order_is_decided_in_this_method": false}, "notes_on_the_results": {"notes": ["The remaining notes are on the crystal's structure and ground state.", "The magnetic order is undecided, since the lowest states are too close to rank with confidence. Only some starts reach its moments, and DFT often gives such a metal moments that the real one lacks, so this one's may not be real."]}, "run_times": {"this_property": ["Our DFT code, r²SCAN single point with Bader charges (20 atoms, 256 k-points, spin-polarised): 64 s on 16 vCPUs (AMD EPYC)."]}}